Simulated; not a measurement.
{"formula": "Sc4SnBiN", "space_group": "Cmcm", "property": "magnetic moments under pressure", "method": {"name": "r²SCAN, from cells of slightly less and more volume with the shape and atoms relaxed, at 0 K", "program": "dft", "known_error": "In our tests of r²SCAN on three strongly magnetic metals, the net moment's fall with pressure was within 12% of the measured one in two of them, but three times too small in YFe₂, and in 29 crystals whose d ln m/d ln V was 1 or more, another meta-GGA found no magnetic order in half, and typically differed by a factor of two in the rest."}, "notes": ["The values leave out spin–orbit coupling."], "caution": "The crystal's structure or ground state is in some doubt; see the notes after the results.", "structure": {"cell": {"a": 6.194, "b": 15.12, "c": 6.197}, "sites": [["Sc", "4c", 0, 0.0941, 0.25], ["Sc", "4c", 0, 0.4017, 0.25], ["Sc", "8d", 0.25, 0.25, 0], ["Sn", "4c", 0, 0.8945, 0.25], ["Bi", "4c", 0, 0.6021, 0.25], ["N", "4c", 0, 0.2494, 0.25]], "relaxed_in": "r²SCAN", "starting_structure": "a calculated one from the Alexandria database"}, "values": {"log_moment_slope_with_log_volume": 0.5, "hydrostatic_bulk_modulus_GPa": 86.0}, "ground_state": {"method": "r²SCAN", "program": "dft", "energy_above_hull_meV_per_atom": 36, "magnetic_order": "ferromagnetic"}, "notes_on_the_results": {"notes": ["With 2% less and more volume (steps of 0.02 in ln V), and the shape and atoms relaxed, in the same magnetic order, the pressure changes by +1.80 and −1.63 GPa, which is a bulk modulus of 86.0 GPa. Each 1% of volume changes a by 0.34%, b by 0.32% and c by 0.34%.", "The integral of the spin density's size, which is 0.29 μB per atom, changes by −1.12% when squeezed and by +0.87% when stretched, so d ln m/d ln V is 0.50. The net moment changes by −0.013 and +0.008 μB per formula unit.", "The remaining notes are on the crystal's structure and ground state.", "DFT often gives a metal weak moments that the real one lacks, so this one's may not be real."]}, "run_times": {"this_property": ["r²SCAN relaxation in a fixed cell, 6 runs (14 atoms, 320 k-points, spin-polarised): from 48 s (1 step) to 91 s (4 steps) on 16 vCPUs (Intel Xeon), summing to 6.8 min."]}}